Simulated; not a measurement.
{"formula": "ZnTiF6", "space_group": "R-3", "property": "point defect", "of": {"defect": "Zn vacancy"}, "method": {"name": "HSE06 supercell at one k-point, with the atoms held where r²SCAN left them after a search in PBEsol, and corrected for its size", "program": "VASP 6.6.1, with our DFT code for the band gap and the permittivities, and pydefect 0.10.1 for the correction", "known_error": "This sort of defect wasn't checked systematically, but donors' levels deeper than 0.1 eV were 0.3 eV from measured ones on average, and anion vacancies' 0.5 eV; it binds localised holes less deeply than our study in r²SCAN, by up to 2 eV in the widest gaps."}, "notes": ["Charges from +2 to −2 were calculated, in a supercell of 64 atoms whose images lie 10.3 Å apart. There, at one mean-value k-point, away from Γ, VASP relaxed 19 defect structures with PBEsol, and then, with r²SCAN, the best at each charge that the defect held. A relaxation stops, often at its first step in the second functional, once it is predicted to gain under 4 meV more in the first or 8 meV in the second, and that gain is counted. One that runs out of steps may have up to 50 meV left. The size correction (after Kumagai and Oba) uses a static permittivity of 8.3 to 9.2 by axis.", "Only the nearest neighbours are listed, so longer bonds may be left out.", "The remaining notes are on the crystal's structure and ground state.", "The gap of a halide in r²SCAN is typically 25 to 35% too narrow, by our tests."], "caution": "Some of these results are doubtful; see the notes after them.", "values": {"host_band_gap_eV": 6.54, "stable_charges": [0, -2], "transition_levels": [{"charges": "0/-2", "above_valence_band_eV": 1.7, "below_conduction_band_eV": 4.84}]}, "structure": {"cell": {"a": 5.147, "c": 13.513}, "sites": [["Zn", "3a", 0, 0, 0], ["Ti", "3b", 0, 0, 0.5], ["F", "18f", 0.0135, 0.4004, 0.2468]], "relaxed_in": "r²SCAN", "starting_structure": "a calculated one from the Materials Project"}, "ground_state": {"method": "r²SCAN", "program": "our DFT code", "energy_above_hull_meV_per_atom": 0, "magnetic_order": "none"}, "notes_on_the_results": {"notes": ["VASP then ran HSE06 on three of the defect's structures and on the perfect cell, with the atoms held. Those are the states that were stable in r²SCAN or might become so, and the hybrid hasn't tested any other charge. The valence-band top is the perfect cell's highest level, moved by r²SCAN's step from its k-point to the true top, and the gap of 6.5 eV is HSE06's by our DFT code.", "As the Fermi level rises through the gap, the defect's charge goes from 0 to −2. (0/−2) lies 1.70 eV above the valence-band top and 4.84 eV below the conduction-band bottom. It takes more than one electron at once (negative U), and there the charge −1 lies 0.38 eV higher. No positive state was found to be stable in the gap.", "Counting from the valence-band top, the study from r²SCAN's energies, in the same gap, has (0/−1) unsettled at 0.77 eV; (−1/−2) at 2.28 eV. That study's energy at a charge of −1 isn't plain r²SCAN's, whose self-interaction tends to spread a carrier. The trapped hole's energy is taken from its orbital, as calculated in the same structure without that carrier.", "At a charge of −2, its 6 nearest F (at first 2.01 Å away) move about 0.1 Å outwards. At a charge of 0, one F atom nearby moves 1.1 Å towards the site, and then has 1 F at 1.43 Å.", "At a charge of 0, HSE06 leaves a force of 1.7 eV/Å, net of any in the perfect cell, on an atom, so that state might gain up to some tenths of an eV by relaxing. With self-interaction taken out, the study in r²SCAN traps a hole 2.28 eV from the valence-band top, at a charge of −1. Methods can differ by half an eV or more on such a carrier, even on one structure.", "At a charge of +2 at least one starting structure didn't settle, or rearranged the whole cell, and is left out. At a charge of 0 or above, the vacancy's holes can bond the anions around it in many ways. So further starting structures brought those anions together, or moved one towards the empty site. The most promising new structures, if any, were also relaxed in r²SCAN, and count where it finds them clearly lower. A still lower one isn't ruled out.", "HSE06 often makes so wide a gap too narrow, by a few tenths of an eV or, in the widest, by over 2 eV, so levels may lie further from one edge or both than is given, and one just inside the true gap may be missed.", "The remaining notes are on the crystal's structure and ground state.", "An estimate puts this formula's other structure higher. It rests on a stored DFT result in ABINIT's r²SCAN, shifted by a fit to the scale of our DFT code's r²SCAN. Only the shift depends on a structure that a learned potential relaxed."]}, "run_times": {"this_property": ["Our DFT code, r²SCAN single point (8 atoms, 98 k-points): 4 s on 4 vCPUs (AMD EPYC).", "Our DFT code, HSE06 single point (8 atoms, 4×4×4 k-mesh): 8 s on 16 vCPUs (AMD EPYC).", "Our DFT code, r²SCAN single point with band energies (8 atoms, 6×6×6 k-mesh, bands at 4 k-points): 6 s on 4 vCPUs (Intel Xeon).", "Our DFT code, r²SCAN DFPT Γ-point phonons, permittivity and Born charges with their ground state (8 atoms, 98 k-points, further k-points of its own for the field's response): 15 s on 16 vCPUs (AMD EPYC).", "pydefect, finite-size charge corrections, 19 runs: 2 to 3 s each on 4 vCPUs, summing to 48 s.", "Its runs, timed or not, include those on the perfect crystal, and the semilocal search for the defect's structures."]}}